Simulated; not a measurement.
{"formula": "GeI2", "space_group": "R-3m", "property": "orbital make-up of the electronic states", "method": {"name": "r²SCAN+rVV10, with Löwdin's projections of the states", "program": "our DFT code", "known_error": "In our tests on 61 crystals, our DFT code and VASP agreed within 0.05 eV on a centre and 1 point on a share nine times in ten, but another choice of orbitals often changes a share by 10 to 60% of itself, and typically moves a centre by 0.1 eV, or by 0.3 for an early metal's d and 0.7 for a metal's p."}, "notes": ["Our DFT code projects the states on free atoms' orbitals, made orthogonal by Löwdin's method, and our own script averages over energy, so counts and shares are approximate.", "A shell's centre is the mean energy of the middle 80% of its filled states, over all its element's atoms, and its marks are the means around their 10% and 90% points. Its count includes its share of the bonds, so a formally empty shell has one too.", "Energies are from the valence-band top, and states are counted down to −17 eV. A shell may have gaps between its marks, so its centre is a mean and needn't be a level. Weight in a distant band can pull a mark far out, and the centre too.", "The shares of the highest filled and the lowest empty state are means over any states that are degenerate with them. Those within 0.3 eV can differ, since a flatter band nearby can outweigh that state.", "The rest of the states lies in shells that aren't named, such as most elements' outer s, or in no orbital, as between the atoms.", "These states are calculated without spin–orbit coupling, which would split I 5p.", "The remaining notes are on the crystal's structure and ground state.", "The gap of a halide in r²SCAN+rVV10 is typically 25 to 35% too narrow, by our tests.", "With spin–orbit coupling a gap in r²SCAN+rVV10 is usually too narrow, so it needn't be nearer the real one than the gap without."], "structure": {"cell": {"a": 4.22, "c": 20.839}, "sites": [["Ge", "3a", 0, 0, 0], ["I", "6c", 0, 0, 0.2494]], "relaxed_in": "r²SCAN+rVV10", "starting_structure": "a calculated one from the Materials Project"}, "values": {"filled_shells": {"Ge 4s": {"electrons_per_atom": 2.0, "centre_eV": -6.56, "lower_mark_eV": -9.5, "upper_mark_eV": -0.5}, "Ge 4p": {"electrons_per_atom": 1.9, "centre_eV": null, "lower_mark_eV": null, "upper_mark_eV": -2.0}, "I 5p": {"electrons_per_atom": 5.1, "centre_eV": -2.12, "lower_mark_eV": -4.4, "upper_mark_eV": -0.7}}, "shares_within_0.3_eV_of_the_valence_band_top_percent": {"I 5p": 78, "Ge 4s": 20, "Ge 4p": 1, "the rest": 1}, "shares_within_0.3_eV_of_the_conduction_band_bottom_percent": {"Ge 4p": 75, "I 5p": 12, "the rest": 13}, "shares_of_the_highest_filled_state_percent": {"I 5p": 76, "Ge 4s": 22, "the rest": 2}, "shares_of_the_lowest_empty_state_percent": {"Ge 4p": 78, "I 5p": 4, "the rest": 18}}, "ground_state": {"method": "r²SCAN+rVV10", "program": "our DFT code", "energy_above_hull_meV_per_atom": 0, "magnetic_order": "none"}, "notes_on_the_results": {"notes": ["Part of Ge 4p lies far down, among the s bands, which pull its lower mark down to −11.2 eV, and can pull its centre too, which comes out at −3.82 eV, so neither is given as a value.", "The remaining notes are on the crystal's structure and ground state.", "The crystal's relaxation began in space group P-3m1 with 9 atoms in the primitive cell, and ended within 0.03 Å of the higher symmetry of space group R-3m."]}, "run_times": {"this_property": ["Our DFT code, r²SCAN+rVV10 single point with density of states (3 atoms, 7×7×7 k-mesh, 16×16×16 k-mesh for the density of states): 10 s on 16 vCPUs (AMD EPYC)."]}}